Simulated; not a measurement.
{"formula": "Fe3Co5", "space_group": "R-3m", "property": "relaxed structure and formation energy", "method": {"name": "r²SCAN", "program": "dft", "known_error": "On magnetic metals in our tests, it missed measured formation enthalpies by 0.08 eV per atom and volumes by 2% on average. Its competing phases and elements may have used any of our builds. Put on one zero, their energies agreed within 0.13 meV per atom in nine of ten, but about one magnetic run in fifty ended in another state."}, "notes": ["A learned potential took the relaxation's first steps, and DFT finished it. No distortion of lower symmetry was looked for, except any that an order of spins or orbitals brings, so the crystal may be unstable against one.", "The hull is built from a list of measured and predicted phases of these elements, in the same method. Most of those were relaxed by a learned potential and then loosely by DFT, which in a few left the potential's cell as it was.", "In our tests the cohesive energies of 22 transition metals missed by 0.4 eV per atom on average, and a compound carries its elements' errors in proportion.", "The states at the Fermi level are averaged over about 0.1 eV.", "A label such as Fe1 counts that element's sites, in the structure's order.", "The formation energy is relative to ferromagnetic bcc Fe and ferromagnetic fcc Co (lower in r²SCAN than its usual form).", "r²SCAN puts the magnetic metals Cr, Fe and Co too low in energy beside many of their compounds, so one that has been made can seem unstable, most of all where that element is among its competing phases. In our tests, the formation energies of CoSb, Co₂P, Zr₂Co, HfCo₂, FeGe, FeSi and Cr₃Si lay about 0.1 to 0.2 eV per atom above measured ones, but those of Pt's alloys with Cr or Fe (CrPt₃, FePt, FePt₃ and Fe₃Pt) lay about as far below.", "r²SCAN can give a metal moments that are too large, or that the real one lacks, and can choose the wrong order."], "structure": {"cell": {"a": 3.997, "c": 19.585}, "sites": [["Fe", "3a", 0, 0, 0], ["Fe", "6c", 0, 0, 0.2496], ["Co", "3b", 0, 0, 0.5], ["Co", "6c", 0, 0, 0.1248], ["Co", "6c", 0, 0, 0.3751]], "relaxed_in": "r²SCAN", "before_relaxation": {"source": "a calculated one from the Alexandria database", "space_group": "R-3m", "cell": {"a": 4, "c": 19.66}, "sites": [["Fe", "3a", 0, 0, 0], ["Fe", "6c", 0, 0, 0.2479], ["Co", "3b", 0, 0, 0.5], ["Co", "6c", 0, 0, 0.1233], ["Co", "6c", 0, 0, 0.3741]]}}, "values": {"formation_energy_eV_per_atom": -0.146, "energy_above_hull_meV_per_atom": 19, "cohesive_energy_eV_per_atom": 4.85, "band_gap_eV": 0.0, "states_at_fermi_level_per_eV_per_atom": 0.74, "unenhanced_sommerfeld_coefficient_mJ_per_K2_per_mol_of_atoms": 1.75, "density_g_per_cm3": 8.5, "volume_Å3_per_atom": 11.29, "magnetic_order": "ferromagnetic", "kind_of_order_is_decided_in_this_method": true, "net_moment_μB_per_formula_unit": 18.13, "dimensions_of_bonding": 3, "is_polar": false, "nearest_neighbours_Å": {"Fe–Co": 2.44, "Co–Co": 2.45}, "neighbours": {"Fe1": "8 Co (2 at 2.44 and 6 at 2.45 Å) and 6 Fe at 2.83 Å", "Fe2": "11 Co (8 at 2.44 to 2.46 and 3 at 2.82 Å) and 3 Fe at 2.83 Å", "Co1": "8 Co at 2.45 Å and 6 Fe at 2.82 Å", "Co2": "5 Fe at 2.44 Å and 9 Co (3 at 2.45, 3 at 2.82 and 3 at 2.83 Å)", "Co3": "7 Co (1 at 2.45, 3 at 2.82 and 3 at 2.83 Å) and 7 Fe (6 at 2.45 and 1 at 2.46 Å)"}, "lowest_mixture_of_other_formulas": [{"formula": "Fe3Co4", "space_group": "I4/mmm", "share_of_atoms": 0.875, "formation_energy_eV_per_atom": -0.189, "structure_is_from": "Alexandria"}, {"formula": "Co", "share_of_atoms": 0.125}], "energy_above_that_mixture_meV_per_atom": 19}, "notes_on_the_results": {"notes": ["Another structure of this formula, one from Alexandria in space group Cmmm, lies 4 meV per atom below the crystal, which counts as a tie, and has nearly the same volume."]}, "run_times": {"relaxation_and_ground_state": ["The learned potential PET-OMat, first guess at the structure, which DFT may not use (8 atoms): 8 s on 4 vCPUs (AMD EPYC).", "r²SCAN single point, 19 runs (8 atoms): from 8 s (392 k-points, light settings) to 18 s (392 k-points, spin-polarised, light settings) on 4 vCPUs (AMD EPYC), summing to 4.3 min.", "r²SCAN single point, 21 runs (spin-polarised): from 8 s (16 atoms, 196 k-points, light settings) to 86 s (32 atoms, 252 k-points) on 16 vCPUs (AMD EPYC), summing to 7.0 min.", "r²SCAN relaxation, 4 runs (spin-polarised): from 11 s (8 atoms, 500 k-points, 6 steps) to 66 s (32 atoms, 120 k-points, 7 steps) on 16 vCPUs (AMD EPYC), summing to 2.0 min.", "r²SCAN single point with band energies (8 atoms, 1,323 k-points, bands at 266 k-points, spin-polarised): 15 s on 16 vCPUs (AMD EPYC).", "Together these used 2.8 vCPU-hours."]}}